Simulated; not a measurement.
{"property": "how strain changes a hop's barrier", "host": "zinc-blende AlAs", "formula": "AlAs", "defect": "an interstitial vanadium", "symbol": "V_i", "method": "Plane-wave PAW DFT, in a supercell of 256 sites with one k-point away from Γ, Gaussian smearing of 0.01 eV and no symmetry, at 0 K and without vibrations, dispersion or spin–orbit coupling. The starts are the lowest form and the highest saddle of the lowest path for long-range travel that a search with elastic bands had found in r²SCAN, without strain and with an older build. r²SCAN relaxed the atoms to 0.005 eV/Å without strain, and to 0.01 at each strain of the series. The saddle, to twice those forces, came from a minimum-mode search that tested its curvature and order once but not its ends, and was mostly followed by relaxations across that mode and our own Newton steps along it. HSE06 and PBEsol each moved the atoms again, without strain. Each method has its own lattice and elastic constants, and its cutoff's middle is 450 eV in r²SCAN, 390 eV in HSE06 and 390 eV in PBEsol. Each relaxed cell was searched for lower electronic states, with an open shell's net spin held. A strained one starts from the unstrained structure and magnetic order, so another form may come lower under strain. Dipoles come from the stress less the perfect supercell's, averaged over the defect's own symmetry.", "known_error": "This kind missed its check against measurements. The main methods missed five measured migration volumes, all small, by 93% of their mean size on average. Only one was in a host with a gap, germanium, where r²SCAN has the right sign but over twice the size. No saddle's anisotropy was checked. A migration volume can depend on the supercell's size, mostly in oxides and Ge. In r²SCAN a larger supercell changed 13 of 77 migration volumes by over 10% and 0.5 Å³, with a median of 19% among those. Ten of them were among the 32 in oxides, and two among the five in Ge.", "definitions": "Strain and stress are positive in tension. The conventional cell's a lies along x and its b in the plane of x and y, and tensors are listed as xx, yy, zz, yz, xz and xy. The elastic dipole is minus the formation energy's slope in the strain, with the atoms' chemical potentials fixed. The relaxation volume is that energy's slope in the pressure, where 1 Å³ is 6.24 meV/GPa. It's the crystal's change of volume at a fixed number of sites. An atom's listed neighbours are only its nearest, and may leave out bonds that are over about a tenth longer. The barrier is the saddle's energy over the lowest form's, which needn't lie beside it, and leaves out the defect's formation. The migration dipole is the saddle's less the mean over the lowest form's orientations, and a positive migration volume means that pressure raises the barrier. Under biaxial strain the crystal is a film on the named plane with a free face, and under uniaxial stress a bar along the named direction with free sides, both by linear elasticity. Slopes are for the printed orientation under each equivalent plane or direction. The series takes at each sign the one that lowers the energy most, as if the defect could turn, and does so for the form and the saddle separately, so it gives the easiest copy of this hop, which needn't be enough for long-range travel. The barrier's slopes hold only while a strain splits the lowest form's orientations by less than kT.", "notes": ["This charge needn't be the stable one at a given Fermi level."], "host_crystal": {"space_group": "F-43m", "a_b_c_Å": {"r²SCAN": [5.679, 5.679, 5.679], "HSE06": [5.683, 5.683, 5.683], "PBEsol": [5.674, 5.674, 5.674]}, "volume_per_atom_Å3": {"r²SCAN": 22.89, "HSE06": 22.94, "PBEsol": 22.84}, "bulk_modulus_GPa": {"r²SCAN": 76, "HSE06": 76, "PBEsol": 72}, "elastic_constants_in_r²SCAN_GPa": {"C11": 116, "C12": 55, "C44": 58}, "band_gap_eV": {"r²SCAN": 1.81, "HSE06": 2.09, "PBEsol": 1.34}, "gap_under_pressure_meV_per_GPa": {"r²SCAN": -19.6, "HSE06": -21.4, "PBEsol": -23.3}}, "lowest_form": {"charge": 0, "net_spin_μB": 5, "structure_in_r²SCAN": {"point_group_within_0.04_Å": "-43m", "in_words": "One V lies between the sites, with 4 As at 2.57 Å and 6 Al at 2.86 Å. The largest moments, in μB, are 3.04 on V, 0.18 on As, 0.18 on As and 0.18 on As.", "nearest_atoms_Å": ["V 0.00 0.00 0.00", "As -1.48 -1.48 1.48", "As 1.48 1.48 1.48", "As 1.48 -1.48 -1.48", "As -1.48 1.48 -1.48", "Al 0.00 0.00 -2.86", "Al -2.86 0.00 0.00", "Al 2.86 0.00 0.00", "Al 0.00 -2.86 0.00", "Al 0.00 2.86 0.00", "Al 0.00 0.00 2.86"]}, "Bader_charges_and_volumes_in_r²SCAN": "V +0.64 e and 14.6 Å³; the perfect host's Al +2.11 e and 7.2 Å³; the perfect host's As -2.11 e and 38.6 Å³", "elastic_dipole_eV": {"r²SCAN": [3.0, 3.0, 3.0, 0.0, 0.0, 0.0], "HSE06": [2.7, 2.7, 2.7, 0.0, 0.0, 0.0], "PBEsol": [2.0, 2.0, 2.0, 0.0, 0.0, 0.0]}, "relaxation_volume_Å3": {"r²SCAN": 6.3, "HSE06": 5.8, "PBEsol": 4.5}}, "saddle": {"charge": 0, "net_spin_μB": 5, "structure_in_r²SCAN": {"point_group_within_0.04_Å": "3m", "in_words": "One V lies between the sites, with 3 As at 2.51 Å and 3 Al at 2.53 Å. The largest moments, in μB, are 3.22 on V, 0.16 on As, 0.16 on As and 0.16 on As.", "nearest_atoms_Å": ["V 0.00 0.00 0.00", "As -0.67 -2.33 0.67", "As 2.33 0.67 0.67", "As -0.67 0.67 -2.33", "Al 0.88 -0.88 2.21", "Al -2.21 -0.88 -0.88", "Al 0.88 2.21 -0.88"]}, "Bader_charges_and_volumes_in_r²SCAN": "V +0.48 e and 15.4 Å³", "elastic_dipole_eV": {"r²SCAN": [7.6, 7.6, 7.6, -1.6, 1.6, 1.6], "HSE06": [7.3, 7.3, 7.3, -1.4, 1.4, 1.4], "PBEsol": [6.4, 6.4, 6.4, -1.4, 1.4, 1.4]}, "relaxation_volume_Å3": {"r²SCAN": 16.0, "HSE06": 15.5, "PBEsol": 14.2}}, "hop": {"largest_moves_between_its_ends": "V by (-1.4, 1.4, 1.4) Å", "barrier_eV": {"r²SCAN": 1.02, "HSE06": 0.95, "PBEsol": 1.08}, "migration_dipole_eV": {"r²SCAN": [4.6, 4.6, 4.6, -1.6, 1.6, 1.6], "HSE06": [4.6, 4.6, 4.6, -1.4, 1.4, 1.4], "PBEsol": [4.4, 4.4, 4.4, -1.4, 1.4, 1.4]}, "migration_volume_Å3": {"r²SCAN": 9.7, "HSE06": 9.7, "PBEsol": 9.7}, "slopes_of_the_barrier": {"meV_per_%_of_biaxial_strain": {"(0 0 1), (0 1 0), (1 0 0)": {"r²SCAN": -48, "HSE06": -48, "PBEsol": -43}}, "meV_per_%_of_strain_under_uniaxial_stress": {"[1 1 0], [0 1 -1], [1 0 1]": {"r²SCAN": -40, "HSE06": -38, "PBEsol": -35}, "[1 -1 0], [1 0 -1], [0 1 1]": {"r²SCAN": -7, "HSE06": -9, "PBEsol": -7}}}, "classical_rates_with_an_assumed_prefactor_of_1e13_per_s": {"at_400_°C": {"log10_of_hops_per_s": {"r²SCAN": 5.4, "HSE06": 5.9, "PBEsol": 4.9}, "factor_at_1_GPa_of_pressure": {"r²SCAN": 0.35, "HSE06": 0.35, "PBEsol": 0.35}, "range_of_the_methods_in_decades": 1.0}}}, "agreement_of_the_methods": "Each of the defect's volumes and slopes has 3 methods. Of the 6 that aren't close to zero, they agree on every sign, and their range is a median 11% of the largest size.", "series_in_r²SCAN": {"hydrostatic_pressure": {"volume_change_%": [-1.5, 0.0, 1.5], "pressure_GPa": [1.17, 0.0, -1.1], "lowest_form": {"change_in_formation_energy_meV": [46, 0, -43], "mean_distance_from_V_to_its_4_nearest_As_Å": [2.559, 2.568, 2.577]}, "saddle": {"change_in_formation_energy_meV": [115, 0, -112], "mean_distance_from_V_to_its_3_nearest_As_Å": [2.504, 2.514, 2.524]}, "barrier_eV": [1.091, 1.021, 0.953]}, "biaxial_strain_on_(0 0 1)_unless_another_is_named": {"strain_%": [-2.0, -1.0, 0.0, 1.0, 2.0], "stress_GPa": [-2.55, -1.23, 0.0, 1.15, 2.24], "volume_change_per_unit_strain": 1.05, "lowest_form": {"change_in_formation_energy_meV": [57, 30, 0, -33, -68], "mean_distance_from_V_to_its_4_nearest_As_Å": [2.556, 2.562, 2.568, 2.575, 2.581]}, "saddle": {"change_in_formation_energy_meV": [151, 77, 0, -82, -168], "mean_distance_from_V_to_its_3_nearest_As_Å": [2.499, 2.508, 2.514, 2.521, 2.528]}, "barrier_eV": [1.115, 1.069, 1.021, 0.973, 0.922]}, "uniaxial_stress_along_[1 1 0]_unless_another_is_named": {"strain_%": [-1.0, 0.0, 1.0], "stress_GPa": [-1.2, 0.0, 1.15], "volume_change_per_unit_strain": 0.52, "lowest_form": {"change_in_formation_energy_meV": [14, 0, -17], "mean_distance_from_V_to_its_4_nearest_As_Å": [2.565, 2.568, 2.571]}, "saddle": {"direction": ["[1 -1 0]", null, "[1 1 0]"], "change_in_formation_energy_meV": [19, 0, -56], "mean_distance_from_V_to_its_3_nearest_As_Å": [2.513, 2.514, 2.52]}, "barrier_eV": [1.027, 1.021, 0.983]}}, "run_times": ["r²SCAN relaxation and search for lower states of the perfect supercell, in the DFT code (256 atoms): 180 s on 32 vCPUs (AMD EPYC).", "r²SCAN relaxation and search for lower states, in the DFT code (257 atoms): 563 s on 32 vCPUs (AMD EPYC 9755).", "r²SCAN relaxations and searches for lower states under strain of the perfect supercell, in the DFT code, 4 runs (256 atoms): 453 to 918 s each on 32 vCPUs (AMD EPYC).", "r²SCAN relaxations and searches for lower states under strain, in the DFT code (257 atoms): 3,165 s on 32 vCPUs (Intel Xeon 6975P-C).", "r²SCAN saddle search and search for lower states, in the DFT code (257 atoms): 3,944 s on 32 vCPUs (AMD EPYC 9755).", "r²SCAN saddle searches and searches for lower states under strain, in the DFT code (257 atoms): 4,592 s on 32 vCPUs (AMD EPYC 9755).", "HSE06 relaxation and search for lower states of the perfect supercell, in the DFT code (256 atoms): 62 s on one H200.", "HSE06 relaxation and search for lower states, in the DFT code (257 atoms): 71 s on one H100.", "HSE06 saddle search and search for lower states, in the DFT code (257 atoms): 91 s on one H100.", "PBEsol relaxation and search for lower states of the perfect supercell, in the DFT code (256 atoms): 256 s on 16 vCPUs (AMD EPYC).", "PBEsol relaxation and search for lower states, in the DFT code (257 atoms): 516 s on 16 vCPUs (Intel Xeon 6975P-C).", "PBEsol saddle search and search for lower states, in the DFT code (257 atoms): 913 s on 16 vCPUs (AMD EPYC 9755)."]}